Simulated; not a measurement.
{"property": "how strain changes a hop's barrier", "host": "monoclinic HfO2", "formula": "HfO2", "defect": "an interstitial Br", "symbol": "Br_i", "method": "Plane-wave PAW DFT, in a supercell of 144 sites with one k-point away from Γ, Gaussian smearing of 0.01 eV and no symmetry, at 0 K and without vibrations, dispersion or spin–orbit coupling. The starts are the lowest form and the highest saddle of the lowest path for long-range travel that a search with elastic bands had found in r²SCAN, without strain and with an older build. r²SCAN relaxed the atoms to 0.005 eV/Å without strain, and to 0.01 at each strain of the series. The saddle, to twice those forces, came from a minimum-mode search that tested its curvature and order once but not its ends, and was mostly followed by relaxations across that mode and our own Newton steps along it. HSE06 and PBEsol each moved the atoms again, without strain. Each method has its own lattice and elastic constants, and its cutoff's middle is 570 eV in r²SCAN, 510 eV in HSE06 and 510 eV in PBEsol. Each relaxed cell was searched for lower electronic states. A strained one starts from the unstrained structure and magnetic order, so another form may come lower under strain. Dipoles come from the stress less the perfect supercell's, averaged over the defect's own symmetry. Charged formation energies have Kumagai and Oba's correction, with r²SCAN's static permittivity and its slope in the strain. Their dipoles take the band edge's own slope, in place of the program's estimated offset. A barrier is a plain difference of energies.", "known_error": "This kind missed its check against measurements. The main methods missed five measured migration volumes, all small, by 93% of their mean size on average. Only one was in a host with a gap, germanium, where r²SCAN has the right sign but over twice the size. No saddle's anisotropy was checked. A migration volume can depend on the supercell's size, mostly in oxides and Ge. In r²SCAN a larger supercell changed 13 of 77 migration volumes by over 10% and 0.5 Å³, with a median of 19% among those. Ten of them were among the 32 in oxides, and two among the five in Ge.", "definitions": "Strain and stress are positive in tension. The conventional cell's a lies along x and its b in the plane of x and y, and tensors are listed as xx, yy, zz, yz, xz and xy. The elastic dipole is minus the formation energy's slope in the strain, with the atoms' chemical potentials fixed. The relaxation volume is that energy's slope in the pressure, where 1 Å³ is 6.24 meV/GPa. It's the crystal's change of volume at a fixed number of sites. An atom's listed neighbours are only its nearest, and may leave out bonds that are over about a tenth longer. A charged defect's values depend on where its electrons go, and have the Fermi level tied to the valence band's top unless they name the conduction band. Where a strain splits either edge, dipoles and slopes take its mean. The barrier is the saddle's energy over the lowest form's, which needn't lie beside it, and leaves out the defect's formation. The migration dipole is the saddle's less the mean over the lowest form's orientations, and a positive migration volume means that pressure raises the barrier. Under biaxial strain the crystal is a film on the named plane with a free face, and under uniaxial stress a bar along the named direction with free sides, both by linear elasticity.", "notes": ["Another saddle on the path lay within 0.15 eV of this one, and could become the highest under strain.", "Another form lay within 0.15 eV of the lowest, and could fall below it under strain.", "This charge needn't be the stable one at a given Fermi level.", "Without strain, one such path runs only within one plane, or any equivalent one, and the search found none as low that spreads further.", "At a biaxial strain of +2% in r²SCAN, the lowest form may have changed its form, as an atom moved 0.92 Å and its energy is 292 meV lower than the stresses account for."], "host_crystal": {"space_group": "P2_1/c", "a_b_c_Å": {"r²SCAN": [5.113, 5.182, 5.295], "HSE06": [5.127, 5.174, 5.302], "PBEsol": [5.096, 5.177, 5.271]}, "β_in_r²SCAN_degrees": 99.5, "volume_per_atom_Å3": {"r²SCAN": 11.53, "HSE06": 11.56, "PBEsol": 11.43}, "bulk_modulus_GPa": {"r²SCAN": 195, "HSE06": 209, "PBEsol": 185}, "elastic_constants_in_r²SCAN_GPa": {"C11": 346, "C12": 180, "C13": 97, "C15": 48, "C22": 431, "C23": 173, "C25": -9, "C33": 280, "C35": 8, "C44": 96, "C46": -11, "C55": 100, "C66": 142}, "band_gap_eV": {"r²SCAN": 4.59, "HSE06": 5.72, "PBEsol": 3.97}, "gap_under_pressure_meV_per_GPa": {"r²SCAN": 5.4, "HSE06": 0.4, "PBEsol": 9.3}}, "lowest_form": {"charge": 1, "net_spin_μB": 0, "structure_in_r²SCAN": {"point_group_within_0.1_Å": "-1", "in_words": "One Br lies between the sites, with 2 O at 1.98 Å and 2 Hf at 2.52 Å. The host's other largest moves are O by 0.65 Å, O by 0.65 Å, Hf by 0.30 Å and Hf by 0.30 Å.", "nearest_atoms_Å": ["Br 0.00 0.00 0.00", "O -0.44 1.76 0.80", "O 0.45 -1.76 -0.80", "Hf 1.84 -0.07 -1.72", "Hf -1.84 0.07 1.72", "O 0.20 1.32 -2.18", "O -0.19 -1.32 2.19"]}, "Bader_charges_and_volumes_in_r²SCAN": "Br +0.25 e and 15.9 Å³; the perfect host's Hf +2.73 e and 9.8 Å³; the perfect host's O -1.36 e and 12.4 Å³", "elastic_dipole_eV": {"r²SCAN": [21.2, 16.1, 35.5, -6.6, -4.6, 7.1], "HSE06": [19.5, 15.7, 33.4, -6.7, -4.4, 7.1], "PBEsol": [19.7, 16.2, 33.5, -6.1, -4.6, 6.8]}, "relaxation_volume_Å3": {"r²SCAN": 24.1, "HSE06": 20.3, "PBEsol": 24.1}, "relaxation_volume_with_the_Fermi_level_at_the_conduction_band_Å3": {"r²SCAN": 25.0, "HSE06": 20.3, "PBEsol": 25.6}}, "saddle": {"charge": 1, "net_spin_μB": 0, "structure_in_r²SCAN": {"point_group_within_0.1_Å": "1", "in_words": "One Br has 1 O at 1.78 Å and 1 Hf at 2.57 Å, and lies 0.44 Å from a site of O, which in the perfect crystal has 3 neighbours at a mean 2.08 Å. One Hf lies between the sites, with 4 O at 1.95 to 2.13 Å, 1 O at 2.30 Å and 1 Br at 2.66 Å. One O lies between the sites, with 1 Br at 1.78 Å and 1 Hf at 2.07 Å. A site of Hf, which in the perfect crystal has 7 neighbours at a mean 2.15 Å, is empty, with 1 Br at 1.85 Å, 5 O at 2.11 to 2.38 Å and 1 O at 2.57 Å from its middle. The host's other largest moves are O by 0.63 Å, O by 0.53 Å, Hf by 0.42 Å and O by 0.41 Å.", "nearest_atoms_Å": ["Hf -0.09 -0.91 1.42", "O -0.48 1.53 -0.94", "Br 0.04 -0.16 -1.12", "O -0.83 0.89 1.52", "O -1.39 -1.78 0.20", "O 1.30 -2.11 2.18", "Hf 1.17 1.98 -2.10", "O -1.33 -2.06 2.72", "O 1.54 0.46 2.29", "O 1.62 -2.07 -0.54", "O -0.51 3.24 -2.58", "Hf -2.30 -1.09 -1.60", "O 2.37 0.90 -0.54"]}, "Bader_charges_and_volumes_in_r²SCAN": "Br +0.24 e and 17.0 Å³; Hf +2.64 e and 10.3 Å³; O -0.93 e and 11.1 Å³", "elastic_dipole_eV": {"r²SCAN": [31.0, 31.9, 38.0, -6.8, 2.5, 12.7], "HSE06": [30.4, 31.8, 37.3, -7.2, 2.0, 12.5], "PBEsol": [28.7, 29.6, 35.6, -6.8, 3.4, 12.5]}, "relaxation_volume_Å3": {"r²SCAN": 28.0, "HSE06": 25.7, "PBEsol": 27.2}, "relaxation_volume_with_the_Fermi_level_at_the_conduction_band_Å3": {"r²SCAN": 28.9, "HSE06": 25.8, "PBEsol": 28.7}}, "hop": {"largest_moves_between_its_ends": "Br by (-0.8, -0.1, -1.4) Å and Hf by (0.8, 0.3, -1.2) Å", "barrier_eV": {"r²SCAN": 1.71, "HSE06": 1.67, "PBEsol": 1.75}, "migration_dipole_eV": {"r²SCAN": [9.8, 15.8, 2.5, -6.8, 7.2, 12.7], "HSE06": [10.8, 16.1, 3.9, -7.2, 6.4, 12.5], "PBEsol": [9.0, 13.4, 2.1, -6.8, 8.0, 12.5]}, "migration_volume_Å3": {"r²SCAN": 3.9, "HSE06": 5.4, "PBEsol": 3.1}, "slopes_of_the_barrier": {"meV_per_%_of_biaxial_strain": {"(0 0 1)": {"r²SCAN": -210, "HSE06": -211, "PBEsol": -181}}, "meV_per_%_of_strain_under_uniaxial_stress": {"[1 0 0]": {"r²SCAN": 3, "HSE06": -11, "PBEsol": 6}}}, "classical_rates_with_an_assumed_prefactor_of_1e13_per_s": {"at_400_°C": {"log10_of_hops_per_s": {"r²SCAN": 0.2, "HSE06": 0.5, "PBEsol": -0.1}, "factor_at_1_GPa_of_pressure": {"r²SCAN": 0.66, "HSE06": 0.56, "PBEsol": 0.72}, "range_of_the_methods_in_decades": 0.5}, "at_1000_°C": {"log10_of_hops_per_s": {"r²SCAN": 6.2, "HSE06": 6.4, "PBEsol": 6.1}, "factor_at_1_GPa_of_pressure": {"r²SCAN": 0.8, "HSE06": 0.73, "PBEsol": 0.84}, "range_of_the_methods_in_decades": 0.3}}}, "agreement_of_the_methods": "Each of the defect's volumes and slopes has 3 methods. Of the 7 that aren't close to zero, they differ on the sign of 1 (the uniaxial slope for the barrier on [1 0 0]), and their range is a median 16% of the largest size.", "series_in_r²SCAN": {"hydrostatic_pressure": {"volume_change_%": [-1.5, 0.0, 1.5], "pressure_GPa": [2.81, 0.0, -3.03], "lowest_form": {"mean_distance_from_Br_to_its_2_nearest_O_Å": [1.986, 1.982, 1.981]}, "saddle": {"mean_distance_from_Br_to_its_1_nearest_O_Å": [1.779, 1.776, 1.774]}, "barrier_eV": [1.763, 1.71, 1.623]}, "biaxial_strain_on_(0 0 1)": {"strain_%": [-2.0, -1.0, 0.0, 1.0, 2.0], "stress_GPa": [-8.93, -4.41, 0.0, 4.25, 8.31], "volume_change_per_unit_strain": 1.05, "lowest_form": {"mean_distance_from_Br_to_its_2_nearest_O_Å": [1.967, 1.975, 1.982, 1.99, 2.372]}, "saddle": {"mean_distance_from_Br_to_its_1_nearest_O_Å": [1.786, 1.78, 1.776, 1.777, 1.783]}, "barrier_eV": [2.17, 1.931, 1.71, 1.52, 1.79]}, "uniaxial_stress_along_[1 0 0]": {"strain_%": [-1.0, 0.0, 1.0], "stress_GPa": [-2.36, 0.0, 2.48], "volume_change_per_unit_strain": 0.52, "lowest_form": {"mean_distance_from_Br_to_its_2_nearest_O_Å": [1.986, 1.982, 1.979]}, "saddle": {"mean_distance_from_Br_to_its_1_nearest_O_Å": [1.777, 1.776, 1.774]}, "barrier_eV": [1.701, 1.71, 1.704]}}, "run_times": ["r²SCAN relaxation and search for lower states of the perfect supercell, in the DFT code (144 atoms): 178 s on 16 vCPUs (AMD EPYC).", "r²SCAN relaxation and search for lower states, in the DFT code, 2 runs (145 atoms): 215 to 388 s each on 16 vCPUs (AMD EPYC, Intel Xeon).", "r²SCAN relaxations and searches for lower states under strain of the perfect supercell, in the DFT code, 3 runs (144 atoms): 237 to 475 s each on 16 vCPUs (AMD EPYC).", "r²SCAN relaxations and searches for lower states under strain, in the DFT code (145 atoms): 1,666 s on 16 vCPUs (AMD EPYC).", "r²SCAN saddle search and search for lower states, in the DFT code (145 atoms): 1,011 s on 16 vCPUs (Intel Xeon).", "r²SCAN saddle searches and searches for lower states under strain, in the DFT code (145 atoms): 7,641 s on 16 vCPUs (Intel Xeon).", "HSE06 relaxation and search for lower states of the perfect supercell, in the DFT code (144 atoms): 42 s on one H200.", "HSE06 relaxation and search for lower states, in the DFT code (145 atoms): 3,033 s on 16 vCPUs (Intel Xeon).", "HSE06 saddle search and search for lower states, in the DFT code (145 atoms): 2,528 s on 16 vCPUs (AMD EPYC).", "PBEsol relaxation and search for lower states of the perfect supercell, in the DFT code (144 atoms): 105 s on 8 vCPUs (AMD EPYC).", "PBEsol relaxation and search for lower states, in the DFT code (145 atoms): 266 s on 8 vCPUs (AMD EPYC).", "PBEsol saddle search and search for lower states, in the DFT code (145 atoms): 361 s on 8 vCPUs (AMD EPYC)."]}